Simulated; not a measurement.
{"formula": "C10H18N4O6", "space_group": "P-1", "property": "band gap", "method": {"name": "HSE06, without phonons or spin–orbit coupling, but for the values that name the coupling", "program": "dft", "known_error": "In our tests on crystals of molecules or rare-gas atoms, HSE06's gap was 2 to 4.6 eV narrower than our G₀W₀'s and 3.8 narrower than one measured band gap, though 0.3 above one edge of absorption."}, "notes": ["HSE06's band edges were sought on its k-mesh, at points where the ground state's bands lie at or near their edges, and where its own levels pointed to a narrower gap. So a place that symmetry doesn't fix is usually taken from those bands, and is only rough.", "Coordinates of k are in the reciprocal axes of the conventional cell."], "values": {"band_gap_eV": 5.85, "gap_type": "indirect, but nearly direct", "valence_top_at": "zone-boundary point k = (0.5, −0.5, 0.5)", "conduction_bottom_at": "near k = (0.38, 0.21, −0.04)", "least_direct_gap_eV": 5.87, "least_direct_gap_at": "zone-boundary point k = (0.5, −0.5, 0.5)", "band_gap_with_spin_orbit_eV": 5.85}, "structure": {"cell": {"a": 5.425, "b": 9.409, "c": 12.681, "alpha": 104.23, "beta": 92.9, "gamma": 94.81}, "sites": [["C", "2i", 0.0336, 0.2888, 0.4037], ["C", "2i", 0.0928, 0.0591, 0.9903], ["C", "2i", 0.0997, 0.4875, 0.7924], ["C", "2i", 0.2189, 0.4528, 0.0949], ["C", "2i", 0.2151, 0.0994, 0.2929], ["C", "2i", 0.2337, 0.6218, 0.1388], ["C", "2i", 0.2694, 1.0011, 0.9063], ["C", "2i", 0.269, 0.3522, 0.3617], ["C", "2i", 0.4079, 0.1799, 0.5921], ["C", "2i", 0.444, 0.9209, 0.4848], ["H", "2i", 0.0021, 0.8583, 0.0391], ["H", "2i", 0.0754, 0.9481, 0.6226], ["H", "2i", -0.007, 0.7377, 0.2585], ["H", "2i", 0.0252, 0.3312, 0.4916], ["H", "2i", 0.069, 0.7019, 0.8688], ["H", "2i", 0.1333, 0.6873, 0.6384], ["H", "2i", 0.2017, 0.118, 0.0656], ["H", "2i", 0.1918, 0.6752, 0.0735], ["H", "2i", 0.2245, 0.4204, 0.0062], ["H", "2i", 0.2372, 0.4465, 0.3293], ["H", "2i", 0.2569, 0.911, 0.4451], ["H", "2i", 0.3705, 0.4072, 0.1316], ["H", "2i", 0.384, 0.3872, 0.6591], ["H", "2i", 0.4164, 0.6685, 0.1774], ["H", "2i", 0.4198, 0.3856, 0.426], ["H", "2i", 0.4898, 0.2235, 0.2405], ["H", "2i", 0.4249, 0.878, 0.5569], ["H", "2i", 0.4384, 0.9389, 0.1606], ["O", "2i", 0.2379, 0.1373, 0.6407], ["O", "2i", 0.2489, 0.8741, 0.8491], ["O", "2i", 0.2468, 0.9712, 0.242], ["O", "2i", 0.2806, 0.507, 0.7382], ["O", "2i", 0.4474, 0.1012, 0.9002], ["O", "2i", 0.4819, 0.3192, 0.6031], ["N", "2i", 0.0202, 0.5958, 0.871], ["N", "2i", 0.0451, 0.6393, 0.2175], ["N", "2i", 0.0618, 0.1315, 0.3746], ["N", "2i", 0.3267, 0.2261, 0.2767]], "relaxed_in": "r²SCAN+rVV10", "starting_structure": "a measured one from the Crystallography Open Database"}, "ground_state": {"method": "r²SCAN+rVV10", "program": "dft", "energy_above_hull_meV_per_atom": 121, "band_gap_eV": 4.67, "magnetic_order": "none"}, "notes_on_the_results": {"notes": ["Spin–orbit coupling doesn't change the gap in r²SCAN on this structure, and so is taken not to change HSE06's.", "The remaining notes are on the crystal's structure and ground state.", "Its volume ends 5% smaller than in the measured structure from which it began. The calculation leaves out thermal and zero-point expansion."]}, "run_times": {"this_property": ["HSE06 single point with band energies (76 atoms, 12 k-points, bands at 5 k-points): 22 s on 32 vCPUs (AMD EPYC).", "r²SCAN single point, 2 runs (76 atoms): 10 s (20 k-points) and 35 s (72 k-points) on 16 vCPUs (Intel Xeon).", "r²SCAN single point with band energies, 2 runs (76 atoms, 20 k-points): 19 s (bands at 31 k-points) and 90 s (bands at 82 k-points) on 16 vCPUs (Intel Xeon).", "r²SCAN+SOC single point with band energies (76 atoms, 20 k-points, with a search for the band edges over many further k-points): 53 s on 16 vCPUs (Intel Xeon).", "Together these used 67 vCPU-minutes.", "Of these, the runs added for a study of the band edges with spin–orbit coupling (methods run: r²SCAN, r²SCAN+SOC) used 55 vCPU-minutes.", "A calculation may also rest on runs that weren't added for it."]}}